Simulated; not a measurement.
{"step": "Ru(EtCp)2* → Ru(cyclo[C(CHCH3)CHCHCHCH])(EtCp)* + H*", "covered_by": "CH3*, 4 in the cell, or 2.5 a nm²", "abbreviations": {"EtCp": "ethylcyclopentadienyl, C7H9"}, "face": "RuAl(100)", "about": "Part of a network of reactions for the thermal atomic layer deposition of RuAl on itself. The slab was cut from the crystal at rev-vdW-DF2's lattice (a = 2.993 Å), and is 8.8 Å thick, with its lowest 57% of atoms held and Al outermost. In rev-vdW-DF2 it had the lowest surface energy of 8 endings of 5 low-index faces that aren't polar, each in its smallest cell, at chemical potentials midway between those of the film's equilibria with its two neighbouring solids. In rev-vdW-DF2's tests of this slab with Cl, CO and an adatom, a finer k-mesh than the energies' moved an energy of adsorption by up to 0.02 eV (0.9%), a wider cell (where the site was the same) by 0.02 eV (0.9%), and more held layers by 0.02 eV (1.2%), where the percentages are of those energies' mean size.", "method": "Plane-wave PAW DFT in our DFT code. rev-vdW-DF2 made the structures and vibrations, from starts that learned potentials proposed, and r²SCAN+rVV10, optB88-vdW and RPBE are single points on those structures. optB88-vdW is close kin to rev-vdW-DF2, so their agreement shows little. RPBE has no dispersion, so it binds large fragments too weakly, to the slab and to each other. A star marks what is adsorbed. Energies are electronic, with no zero-point energy unless they say so. PET-MAD ran with D3 dispersion. The slab is Al72Ru54, with its lowest 72 atoms held, in a cell of 1.61 nm² by 30 Å, with a dipole correction. Its k-mesh is 2×2 shifted for structures and 3×3 for energies, which are extrapolated from a Gaussian smearing of 0.2 eV. Each energy had a search for lower electronic states. rev-vdW-DF2's also tested for a magnet, and the other methods have spin only where it found one. In a bond or a structure the slab's atoms are marked (s) and the layer's (l), and z is from the slab's highest atom under the layer alone. Atoms count as bonded within 1.22 times the sum of their covalent radii plus 0.1 Å, and hollows of different stacking aren't told apart. Wavenumbers are with the slab held still, so by the reduced mass the stretch of a bond to one of its atoms is too low, by up to about half where that atom is much the lighter. The layer is held still too, so the stretch of a heavy atom's bond to one of its light atoms can be several times too low. The layer's copies are spectators, and whatever the equation names is added to them. Every structure has that same count, which stay whole on the slab but are arranged anew, and its energy is taken against the layer alone, as its own search arranged it, which needn't be the lowest way. What is added can squeeze the spectators into the rest of a small cell, which can cost more than on a wide face at this coverage. Only a metal atom that is added, bare or in a complex, may bond to spectators, and not if one of its ligands is their like. Any other bond to one counts as another species, and so as another step. Whether such a layer would form, or last at a process's temperature, isn't tested here. Each reactant and product is at its lowest found, in a cell of its own with the whole layer. But Ru(EtCp)2* was sought by landing the free molecule, so a lower form may lie behind a barrier. A path may pass through such a form, and the values still count from the given one.", "the_layer_alone_in_rev-vdW-DF2": {"copies_by_their_bonds": {"C to 1 Al": 4}}, "search": "The learned potential PET-MAD began 18 scans and 40 guesses with the bonds half made, tried tops in 112 further arrangements of the spectators, and refined the lowest. DFT tried 3 of its lowest paths, and a lower one may exist. Moves between sites, of the spectators too, are taken to be faster than the step.", "known_errors": ["Against 15 barriers of small molecules on Ru, Rh, Ir and NiAl, derived from measurements (three are those of functionals that match molecular beams, one of them RPBE), the mean absolute error was 0.41 eV (46% of the mean size) in rev-vdW-DF2, 0.50 (55%) in r²SCAN+rVV10, 0.35 (39%) in optB88-vdW and 0.16 (18%) in RPBE. On average rev-vdW-DF2 put the 7 from the gas 0.56 eV (77%) too low, the 5 splittings on the surface 0.29 eV (31%) too low and the 3 recombinations 0.28 eV (22%) too high. In rev-vdW-DF2, 29 differences between them of over 0.2 eV (0.87 on average) were 58% off, and 86% had the right sign. So rev-vdW-DF2 missed our pass mark (0.2 eV and 25%, with differences under 50% off and 85% right in sign). RPBE met it. Trends between faces are barely tested. No measured case had a halogen, a precursor or a large ligand, or was on Mo or a silicide.", "In all 26 whole reactions that were checked against tabulated enthalpies (of metal halides, carbonyls and RuO₄), all four methods put the way from the gaseous precursor to the film too far uphill, by a mean 1.6 to 1.9 eV a molecule (47% to 57% of the mean size). Their spread doesn't show this error, and how it's shared among the steps is unknown.", "That check is of clean faces. Among spectators only two values were checked, water's binding among O on Ru and CO's barrier to burning among O on Rh (with 0.44 of a layer, against the measured 0.5), and the mean absolute error was 0.18 eV (20% of the mean size) in rev-vdW-DF2, 0.33 (37%) in r²SCAN+rVV10, 0.18 (21%) in optB88-vdW and 0.27 (30%) in RPBE. These are too few for a pass.", "A lower arrangement may exist. A fragment that is no step's reactant has seldom had such a start.", "Of 161 random states and tops on covered faces, a search twice as long from another seed found one lower by over 0.1 eV for 29 (18%), by 1.12 eV at most, and only a higher one for 25. It found one for 1 of the 2 that had none.", "In 14 random cases with no spin in the narrower cells, VASP's r²SCAN+rVV10 gave the saddles' heights over their two ends within 0.008 eV of this program's on average (1.0% of their mean size), and 0.04 eV at worst."], "outcome": "The top is a saddle that was converged on DFT's forces, with a negative curvature along its mode. DFT relaxations from its two sides gave the structures before and after it. Those could stop at 0.05 eV/Å, so either may be a shelf and no true minimum.", "top_above_the_reactants_eV": {"covered": {"rev-vdW-DF2": 1.3, "r²SCAN+rVV10": 1.35, "optB88-vdW": 1.39, "RPBE": 1.64, "range": "0.34 eV, 24% of their mean size (0.09 eV without RPBE)"}, "clean": {"rev-vdW-DF2": 1.18, "r²SCAN+rVV10": 1.23, "optB88-vdW": 1.27, "RPBE": 1.53}}, "top_above_the_free_molecule_eV": {"covered": {"rev-vdW-DF2": 0.24, "r²SCAN+rVV10": 0.22, "optB88-vdW": 0.15, "RPBE": 1.95, "range": "1.80 eV, 281% of their mean size (0.09 eV without RPBE)", "signs": "agree"}, "clean": {"rev-vdW-DF2": 0.44, "r²SCAN+rVV10": 0.44, "optB88-vdW": 0.39, "RPBE": 1.82}}, "rise_of_the_top_from_the_clean_face_eV": {"rev-vdW-DF2": -0.2, "r²SCAN+rVV10": -0.22, "optB88-vdW": -0.24, "RPBE": 0.12, "range": "0.36 eV, 185% of their mean size (0.04 eV without RPBE)", "signs": "differ, but only by RPBE's"}, "rates": {"about": "By transition-state theory, at kT/h over the highest in free energy of the top and the two sides, with no tunnelling, diffusion or count of equivalent paths. Where two fragments meet, a constant is per site, and is to be multiplied by both coverages. The adsorbate's atoms vibrate harmonically on a rigid slab, with imaginary modes and those under 50 cm⁻¹ raised to that, which understates the entropy of what is loosely bound. They leave out the layer's own vibrations and the entropy of its arrangements. The products apart have no energy here, so no rise to them is counted.", "°C": [200, 300, 400], "forward": {"rev-vdW-DF2_zero_point_change_to_the_top_eV": -0.18, "rev-vdW-DF2_prefactor_over_the_top_at_300_°C_per_s": "1.5e+12", "log10_rate_constant_per_s": {"rev-vdW-DF2": [0.2, 2.3, 3.8], "r²SCAN+rVV10": [-0.3, 1.9, 3.5], "optB88-vdW": [-0.8, 1.5, 3.2], "RPBE": [-3.4, -0.6, 1.3], "range": [3.6, 2.9, 2.5], "range_without_RPBE": [1.0, 0.8, 0.6]}}, "from_the_gas": {"about": "Of an ideal gas that is trapped at every collision, and then either leaves or takes this step, on 15 sites a nm². It assumes a free way to where the path begins, which may be a ready hole in the layer, so the real chance may be orders of magnitude lower.", "collisions_per_site_and_s_at_10_Pa": [4800.0, 4300.0, 4000.0], "log10_chance_per_collision_if_the_way_in_is_free": {"rev-vdW-DF2": [-6.7, -6.3, -6.0], "r²SCAN+rVV10": [-6.4, -6.1, -5.9], "optB88-vdW": [-5.7, -5.5, -5.4], "RPBE": [-24.8, -21.3, -18.8], "range": [19.1, 15.8, 13.4], "range_without_RPBE": [1.0, 0.8, 0.6]}}}, "in_rev-vdW-DF2": {"apart": {"Ru(EtCp)2*": "no bond to the slab"}, "along_the_path": {"before": {"eV_against_the_top_on_the_structures_mesh": -1.22, "parting_C22–H24_Å": 1.11, "bonded": "no bond to the slab"}, "top": {"eV_against_the_top_on_the_structures_mesh": 0.0, "parting_C22–H24_Å": 1.58, "bonded": "C to 1 Al; H to 1 Al"}, "after": {"eV_against_the_top_on_the_structures_mesh": -1.17, "parting_C22–H24_Å": 2.79, "bonded": "C to 1 Al; H to 1 Ru"}}, "at_the_top": {"bonds_to_the_slab_Å": {"C22–Al(s)": [2.31], "H24–Al(s)": [1.75]}, "own_bonds_Å": {"C2–C6": 1.53, "Ru1–C9": 2.19, "C6–C9": 1.5, "Ru1–C10": 2.19, "C9–C10": 1.44, "Ru1–C12": 2.19, "C10–C12": 1.43, "Ru1–C14": 2.19, "C12–C14": 1.43, "Ru1–C16": 2.18, "C9–C16": 1.44, "C14–C16": 1.43, "C18–C22": 1.52, "Ru1–C25": 2.22, "C22–C25": 1.46, "Ru1–C26": 2.2, "C25–C26": 1.44, "Ru1–C28": 2.19, "C26–C28": 1.44, "Ru1–C30": 2.17, "C28–C30": 1.44, "Ru1–C32": 2.18, "C25–C32": 1.45, "C30–C32": 1.44}, "bader_charge_e": -0.63, "bader_charges_e": {"Ru1": 0.61, "C2": 0.04, "C6": 0.08, "C9": -0.08, "C10": -0.11, "C12": -0.1, "C14": -0.1, "C16": -0.11, "C18": 0.03, "C22": -0.29, "C25": -0.1, "C26": -0.18, "C28": -0.18, "C30": -0.14, "C32": -0.21}, "work_function_eV": {"the_layer_alone": 4.22, "with_it": 3.58}, "wavenumbers_cm-1": "1276i 15 26 29 52 62 70 82 83 125 165 176 190 214 216 223 259 324 358 372 384 394 414 442 449 463 538 569 590 602 623 625 765 777 793 795 800 804 806 821 825 841 853 871 876 890 891 967 968 994 1009 1017 1025 1033 1035 1043 1044 1058 1060 1177 1191 1208 1216 1250 1278 1303 1322 1341 1348 1351 1358 1359 1368 1383 1408 1425 1427 1440 1448 1450 1457 1513 2886 2906 2938 2948 2953 2962 2975 3014 3022 3094 3104 3124 3129 3138 3147 3147 3156", "to_the_nearest_spectators_Å": ["H31–H(l) 2.24", "H23–C(l) 2.51", "H29–C(l) 2.64"], "structure_Å": "Ru1 0.00 0.00 4.27; C2 -3.24 -1.86 5.22; H3 -2.92 -1.83 4.17; H4 -4.34 -1.94 5.24; H5 -2.83 -2.77 5.67; C6 -2.78 -0.61 5.97; H7 -3.26 0.29 5.54; H8 -3.13 -0.66 7.02; C9 -1.30 -0.39 5.99; C10 -0.26 -1.38 5.94; H11 -0.41 -2.45 5.82; C12 1.01 -0.73 6.07; H13 1.98 -1.21 6.06; C14 0.77 0.68 6.20; H15 1.53 1.45 6.31; C16 -0.65 0.89 6.15; H17 -1.16 1.85 6.21; C18 2.15 -2.82 2.70; H19 2.44 -3.82 2.33; H20 3.01 -2.15 2.55; H21 1.97 -2.91 3.78; C22 0.91 -2.32 1.98; H23 0.10 -3.06 2.09; H24 1.75 -2.27 0.64; C25 0.45 -0.97 2.32; C26 1.27 0.21 2.48; H27 2.36 0.23 2.56; C28 0.41 1.36 2.60; H29 0.73 2.39 2.76; C30 -0.96 0.91 2.54; H31 -1.84 1.53 2.60; C32 -0.93 -0.52 2.36; H33 -1.80 -1.18 2.32; Al(s) 0.23 -2.31 -0.23; H(l) -2.73 3.59 2.42; C(l) -1.96 -4.51 2.01; C(l) 2.53 4.18 2.01"}}, "notes": ["In RPBE the reactant lies above the free molecule at this structure, so barriers and rates from that state mean little there."], "doubts": ["The barrier to getting through the layer from the gas has no estimate here, and may be what limits this step."], "run_times": ["a search for a fragment's layers with the learned potential PET-MAD (214 atoms): 13,337 s on 16 vCPUs (Intel Xeon).", "anneals by molecular dynamics, and relaxations with a learned potential, and not DFT (142 atoms): 139 s on one shared H100.", "relaxations with a learned potential, and not DFT (142 atoms): 1 s on one shared H100.", "rev-vdW-DF2 relaxation of a slab in our DFT code, 4 runs (142 atoms): 160 to 720 s each on 16 vCPUs (AMD EPYC, Intel Xeon).", "rev-vdW-DF2 single point on a slab in our DFT code, with a search for lower electronic states, 4 runs (142 to 175 atoms): 152 to 632 s each on 16 vCPUs (AMD EPYC, Intel Xeon).", "a search for a fragment's poses with the learned potential PET-MAD (159 atoms): 1,028 s on 16 vCPUs (AMD EPYC).", "a search for a step's saddles with the learned potential PET-MAD, 2 runs (159 to 175 atoms): 1,246 to 3,551 s each on 16 vCPUs (AMD EPYC).", "a search for a fragment's poses among spectators with the learned potential PET-MAD (175 atoms): 1,194 s on 16 vCPUs (Intel Xeon).", "rev-vdW-DF2 search for a saddle and its ends in our DFT code, with the learned potential PET-MAD choosing the steps (175 atoms): 4,693 s on 16 vCPUs (AMD EPYC).", "r²SCAN+rVV10 single point on a slab in our DFT code, with a search for lower electronic states, 2 runs (142 to 175 atoms): 594 to 611 s each on 16 vCPUs (Intel Xeon).", "optB88-vdW single point on a slab in our DFT code, with a search for lower electronic states, 2 runs (142 to 175 atoms): 136 to 186 s each on 16 vCPUs (AMD EPYC, Intel Xeon).", "RPBE single point on a slab in our DFT code, with a search for lower electronic states, 2 runs (142 to 175 atoms): 81 to 83 s each on 16 vCPUs (AMD EPYC).", "rev-vdW-DF2 force constants of an adsorbate by finite differences in our DFT code, 6 runs (175 atoms): 903 to 5,486 s each on 16 vCPUs (AMD EPYC, Intel Xeon)."]}